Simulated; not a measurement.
{"formula": "RbAuF6", "space_group": "R-3", "property": "lattice thermal conductivity", "of": {"temperature_K": 300}, "method": {"name": "the phonons' Boltzmann equation with three-phonon, four-phonon and isotope scattering, and wave-like tunnelling between branches, on forces from r²SCAN", "program": "The DFT code, phono3py 4.13 and FourPhonon 1.3, with our own scripts for the force constants", "known_error": "In our tests near 300 K, some in PBEsol, crystals that were too anharmonic for this method or had imaginary modes came out at 0.3 to 4 times the measured value."}, "notes": ["The crystal is taken as perfectly ordered, and any mixing of its elements on one kind of site, as in a solid solution, would usually lower the conductivity, and greatly if their masses differ widely.", "Wavevectors q are in the reciprocal axes of the conventional cell.", "The values leave out spin–orbit coupling.", "The remaining notes are on the crystal's structure and ground state.", "In our tests on compounds of Rh, Ir, Pd, Pt or Au with oxygen or a halogen, the gap in r²SCAN was typically 30 to 50% narrower than HSE06's, which may itself be too wide."], "caution": "Some of these results are doubtful; see the notes after them.", "values": {"conductivity_W_per_m_K": null}, "structure": {"cell": {"a": 7.623, "c": 7.556}, "sites": [["Rb", "3a", 0, 0, 0], ["Au", "3b", 0, 0, 0.5], ["F", "18f", 0.0558, 0.2234, 0.6505]], "relaxed_in": "r²SCAN", "starting_structure": "a calculated one from the Materials Cloud three-dimensional crystals database, as copied in the data set Massive Atomic Diversity"}, "ground_state": {"method": "r²SCAN", "program": "dft", "energy_above_hull_meV_per_atom": 0, "magnetic_order": "none"}, "notes_on_the_results": {"notes": ["The conductivity isn't settled, since at 300 K the calculated widths of its phonons are on average 8.3% of their frequencies, and we trust this perturbation theory only up to 8%. Without four-phonon scattering, whose calculated rates are unsure once they are so high, the mean width would be 1.8%. The fitted force constants give no imaginary phonon.", "The solution itself came to 0.67 W/(m K), as a mean over directions. That and the figures below may be far off, and count as no values. In our tests, crystals that were too anharmonic mostly came out at 0.4 to 0.9 times their measured conductivities, but CuI at 4 times. The force constants were fitted to the forces in 170 randomly displaced supercells, with Born charges found by perturbation theory with r²SCAN.", "By direction, the solution came to 0.57 W/(m K) in the plane of a and b, and 0.87 along c.", "The heat capacity is 2.18 MJ/(m³ K). In displacements as large as classical thermal motion's, the cubic forces are 17% of the harmonic ones. The strongest bonds set that figure, which says little of a loosely held atom. Over all the modes, most of which carry little heat, the phonons' widths are on average 8.3% of their frequencies, and would be 1.8% without four-phonon scattering. Four-phonon collisions make 31% of the scattering of those that carry the heat.", "Half of the heat is carried by phonons below 32 cm⁻¹, and nine tenths below 75, in a spectrum that reaches 654 and whose widest gap runs from 288 to 588. Half is carried by free paths of over 4.5 nm, in modes that hold 2.3% of the heat capacity. Half is carried by phonons that are faster than 1.4 km/s, and half by those that live longer than 2.8 ps. These medians follow whichever modes still carry the heat, so more scattering can raise them.", "By frequency, in steps of 25 cm⁻¹ from zero, the shares of the heat are 33, 50, 8, 3, 0, 0, 0, 0 and 3%, with 4% above 225. By branch, counted from the lowest at each wavevector, the first 6 carry 39, 23, 23, 3, 1 and 1%, and the other 18 together 9%.", "These are the 8 modes with the largest shares of the heat on this mesh of 1,029 wavevectors, each with its number of equivalent wavevectors, its frequency, speed and lifetime, and their joint share: branch 3 at q = (1/7, 0, 0), ×6, 19 cm⁻¹, 2.5 km/s, 5.5 ps, 2.5%; branch 3 at q = (1/7, 0, 1/7), ×6, 22 cm⁻¹, 2.2 km/s, 8.4 ps, 2.5%; branch 1 at q = (1/7, 0, 0), ×6, 6 cm⁻¹, 0.88 km/s, 40 ps, 2.2%; branch 2 at q = (1/7, 0, 0), ×6, 11 cm⁻¹, 1.5 km/s, 10 ps, 1.7%; branch 3 at q = (0, 1/7, 1/7), ×6, 21 cm⁻¹, 2.2 km/s, 5.9 ps, 1.6%; branch 3 at q = (0, 0, 1/7), ×2, 18 cm⁻¹, 2.7 km/s, 8.4 ps, 1.4%; branch 1 at q = (0, 2/7, 1/7), ×6, 21 cm⁻¹, 2.0 km/s, 6.0 ps, 1.1%; branch 1 at q = (0, 1/7, 1/7), ×6, 13 cm⁻¹, 1.4 km/s, 8.4 ps, 1.0%. The modes nearest Γ also stand for the longer waves that the mesh misses, so their shares, and those of the lowest frequencies, depend on the mesh. The four-phonon rates are sampled at random, so the lifetime and share of a mode that is scattered mostly that way can be far off.", "It would be 76% higher without four-phonon scattering, the same with one isotope of each element, and 1% higher by relaxation times. The rise without four-phonon scattering is more than those collisions' share suggests, partly since it rests on modes with little other scattering, which are sampled coarsely. Tunnelling between modes gives 26% of it, or 0.18 W/(m K), which is left out of the shares of the heat above. Our own correction for the longest sound waves, which phono3py's mesh samples poorly, gives 6% of the conductivity. In grains of 100 nm, whose walls scatter every phonon, it is 0.64 W/(m K), or 96% as much. That includes 0.18 W/(m K) of tunnelling, which was calculated again with the walls' scattering added to the modes' widths. Of the heat in those grains, tunnelling aside, half is carried below 33 cm⁻¹ and nine tenths below 80, and the lowest three branches carry 85%. With tunnelling, the conductivity within such a grain is 0.55 W/(m K) along a, 0.55 along b and 0.82 along c. Tunnelling isn't calculated again for the mean values without four-phonon scattering and with one isotope of each element, but is held at 0.18 W/(m K).", "By the fitted force constants, the lowest optical mode at Γ is 74 cm⁻¹, moving the atoms mostly perpendicular to c, with 78% of its kinetic energy on Rb and 14% on Au; and the lowest mode of the waves that double the cell, at q = (0, 1/2, 1), is 26 cm⁻¹, moving the atoms mostly along c, with 49% of its kinetic energy on Au, 28% on F and 23% on Rb. Under 40 cm⁻¹ the fit can be off by tens of cm⁻¹, and can hide a weak instability. A mode can be low because its atoms are heavy, so these shares needn't show which atom is held most loosely.", "At 300 K its phonons are strongly damped. Heat then also shifts their frequencies, which is left out, and can change the value by a third or more.", "A separate calculation of its harmonic spectrum, by frozen waves, found no imaginary mode at its own wavevectors."]}, "run_times": {"this_property": ["Drawing of randomly displaced supercells: 1 s on 4 vCPUs (AMD EPYC).", "r²SCAN single point, 172 runs: from 8 s (24 atoms, 2×2×2 k-mesh) to 29 s (40 atoms, 9 k-points) on 4 vCPUs (AMD EPYC), summing to 48 min.", "r²SCAN single point, 2 runs (40 atoms, 12 k-points): 9 to 11 s each on 16 vCPUs (AMD EPYC).", "r²SCAN DFPT permittivity and Born charges with their ground state (8 atoms, 128 k-points, further k-points of its own for the field's response): 10 s on 16 vCPUs (AMD EPYC).", "phono3py and FourPhonon, phonon Boltzmann transport with three-phonon scattering and randomly sampled four-phonon processes, after a fit of force constants to given forces (8 atoms, 1,029 three-phonon q-points): 2.0 min on 16 vCPUs (AMD EPYC).", "Together these used 3.9 vCPU-hours."]}}